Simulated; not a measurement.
{"material": "amorphous Al₄₃Si₂₁Hf₁₈Ta₁₈ oxide", "nominal_atomic_percent": {"Al": 14.96, "Hf": 6.26, "O": 65.22, "Si": 7.3, "Ta": 6.26}, "how_its_cells_were_made": "The learned potential PET-MAD-S 1.6 cooled 6 melts of about 101 atoms (starting temperature 3000 to 3400 K) at 66 to 75 K/ps, with its pressure corrected to DFT's, to 45% of their starting temperature, and then to 300 K in a few ps. VASP, in r²SCAN+rVV10 without spin, then relaxed each glass's atoms and volume at 0 K. Springs kept the hot anions from pairing. So fast a quench leaves more disorder than a real glass has, and the composition may really crystallise or unmix.", "cell": "Number 2 of 6. One cell's values scatter about the glass's.", "atoms_in_the_cell": {"Al": 16, "Hf": 6, "O": 67, "Si": 8, "Ta": 6}, "structure": {"method": "A learned potential's quench, last relaxed in r²SCAN+rVV10 by our DFT code.", "cubic_cell_side_angstrom": 10.906, "positions_angstrom": {"Al": [[5.94, 7.9, 9.71], [3.11, 10.37, 5.66], [7.52, 9.06, 1.15], [3.75, 1.72, 9.92], [2.74, 7.62, 9.03], [10.13, 0.66, 10.14], [6.68, 3.36, 7.47], [6.01, 1.27, 1.71], [5.02, 6.94, 1.27], [2.04, 10.11, 10.89], [4.49, 10.06, 8.79], [4.36, 1.63, 7.15], [5.43, 4.95, 3.83], [0.56, 9.69, 7.21], [8.67, 8.45, 8.12], [5.24, 8.75, 6.05]], "Hf": [[7.33, 6.22, 7.03], [6.77, 0.68, 9.93], [3.07, 4.2, 7.73], [0.37, 6.88, 7.43], [0.87, 1.88, 7.26], [8.58, 3.1, 4.82]], "O": [[5.74, 7.27, 6.76], [0.2, 0.74, 2.56], [0.11, 8.51, 5.92], [1.74, 8.34, 7.72], [9.33, 1.35, 0.62], [2.6, 6.0, 8.38], [2.34, 2.1, 10.87], [6.78, 2.81, 2.09], [1.8, 10.87, 6.78], [5.64, 5.29, 2.03], [9.01, 9.43, 4.55], [2.3, 10.24, 1.67], [2.33, 3.11, 5.38], [7.02, 10.81, 1.05], [10.32, 8.96, 8.48], [5.24, 6.23, 10.32], [6.37, 4.87, 8.4], [3.7, 8.69, 5.05], [10.28, 0.25, 6.83], [0.58, 9.33, 3.47], [9.73, 4.81, 4.37], [7.4, 7.44, 8.81], [8.23, 5.2, 1.76], [6.19, 8.11, 0.55], [4.86, 7.8, 2.81], [2.89, 2.09, 8.07], [7.4, 1.97, 8.3], [1.24, 4.8, 3.3], [5.25, 1.56, 0.12], [7.82, 1.51, 5.79], [6.64, 4.08, 10.78], [0.3, 7.11, 1.17], [5.07, 0.99, 8.63], [4.86, 0.9, 2.93], [7.19, 4.71, 4.1], [7.73, 8.19, 2.71], [2.31, 7.16, 3.44], [10.09, 7.2, 3.7], [7.7, 7.07, 4.91], [2.18, 4.57, 0.89], [8.97, 8.64, 0.18], [4.39, 9.94, 7.03], [5.0, 3.24, 6.92], [4.12, 0.98, 5.58], [7.86, 9.68, 7.13], [3.24, 10.79, 9.83], [10.79, 6.67, 9.41], [6.18, 9.8, 9.43], [7.83, 4.24, 6.5], [2.34, 0.2, 4.14], [0.04, 1.62, 8.95], [4.3, 8.31, 9.13], [1.15, 3.89, 7.56], [6.35, 9.38, 4.86], [3.26, 6.85, 1.01], [4.74, 3.4, 4.04], [9.19, 2.35, 3.13], [10.49, 2.81, 5.7], [4.24, 3.79, 9.5], [0.27, 10.24, 10.66], [8.68, 0.11, 9.25], [2.49, 2.47, 2.52], [4.4, 6.08, 4.64], [9.2, 6.98, 7.14], [1.83, 8.42, 10.33], [0.2, 3.02, 1.35], [1.05, 5.85, 5.88]], "Si": [[1.38, 10.61, 2.91], [6.88, 4.28, 1.47], [1.81, 3.03, 1.14], [10.43, 8.62, 4.41], [5.54, 4.75, 9.81], [3.81, 7.44, 3.95], [10.13, 1.86, 1.92], [7.61, 8.64, 4.28]], "Ta": [[0.84, 4.25, 5.0], [3.67, 1.93, 3.88], [1.79, 6.18, 1.88], [8.61, 6.02, 3.47], [8.49, 0.5, 7.25], [10.73, 8.17, 10.54]]}}, "density": {"method": "The volume that VASP's r²SCAN+rVV10 gave after the learned potential's quench.", "known_error": "It was 4% from the measured density (root mean square) in 45 oxide glasses and dense films.", "g_per_cm3": 4.97}, "thermal_conductivity": {"method": "Calculated by the harmonic theory of Allen and Feldman, in r²SCAN+rVV10 without spin, by our plane-wave PAW DFT code. That relaxed the cell's atoms again at its volume, to 0.003 eV/Å, and found its force constants by perturbation theory, at 500 eV and Γ. They were interpolated to 4×4×4 wavevectors, with the long-ranged forces of the Born charges. A mode's diffusivity sums its couplings to the others by the heat flux, and we gave that sum's delta function a Gaussian's standard deviation of 1.3 meV, which is four spacings of the lower half of the modes. The modes have Bose–Einstein statistics, and the structure is frozen at every temperature. Anharmonicity, the long free paths of sound waves, any electrons' heat and a film's interfaces are left out.", "known_error": "It usually reads low, and it failed its check on films. For about 55 bulk oxide glasses at room temperature, it gave a median 0.8 of the measured value, and 0.65 to 1.1 for eight in ten. About a quarter of those were measured as diffusivities, which we multiplied by our own heat capacities. For 19 oxide and nitride films the median was 0.8 too, but that range was 0.5 to 1.6, and it predicted the changes between one laboratory's films no better than assuming none. In–Zn and In–Ga–Zn oxides read 0.45 to 0.75, and no oxide of Hf or Zr could be checked. Other temperatures are nearly unchecked, and the cold values can be much lower still, as Si₃N₄'s was at 100 K.", "at_300_k_w_per_m_k": 0.801, "along_x_y_and_z_at_300_k_w_per_m_k": [0.796, 0.778, 0.828], "by_temperature_w_per_m_k": {"100 K": 0.362, "150 K": 0.523, "200 K": 0.644, "250 K": 0.734, "300 K": 0.801, "400 K": 0.89, "500 K": 0.943, "600 K": 0.976}}, "dielectric_response": {"method": "Perturbation theory in r²SCAN+rVV10 by our DFT code, on a shifted 2×2×2 mesh, with the ions' part from the harmonic modes at Γ. One soft mode can dominate that part in a cell.", "known_error": "These weren't themselves checked against measurements. In 356 oxide cells both constants were a median 2% above those of a method in VASP, whose static constant erred by about 25% against measured oxides. That one was 1.6 to 1.8 times too high for five of nine films with much La or Zr, and only 0.4 to 0.6 of the four highest measured constants, those of Nb₂O₅, SrTa₂O₆, LaLuO₃ and a bismuth borate.", "electronic_dielectric_constant": 3.13, "static_dielectric_constant": 9.93, "mean_born_charges_e": {"Al": 2.93, "Hf": 4.55, "O": -1.97, "Si": 3.4, "Ta": 5.09}}, "run_times": ["r²SCAN+rVV10 relaxation, perturbation theory with a field and Allen–Feldman sums in our DFT code (103 atoms): 513 s on 16 vCPUs (AMD EPYC)."]}